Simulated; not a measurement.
{"formula": "RbLaZnBr6", "space_group": "P-31c", "property": "band gap", "method": {"name": "HSE06, without phonons or spin–orbit coupling, but for the values that name the coupling", "program": "dft"}, "notes": ["The change that spin–orbit coupling makes to the gap is from HSE06 made self-consistent with it."], "structure": {"cell": {"a": 7.264, "c": 14.282}, "sites": [["Rb", "2b", 0, 0, 0], ["La", "2c", "1/3", "2/3", 0.25], ["Zn", "2d", "2/3", "1/3", 0.25], ["Br", "12i", 0.0326, 0.3874, 0.6397]], "relaxed_in": "r²SCAN+rVV10", "starting_structure": "a calculated one from the Alexandria database"}, "values": {"band_gap_eV": 4.75, "gap_type": "direct", "valence_top_at": "Γ", "conduction_bottom_at": "Γ", "least_direct_gap_eV": 4.75, "band_gap_with_spin_orbit_eV": 4.6, "least_direct_gap_with_spin_orbit_eV": 4.6}, "ground_state": {"method": "r²SCAN+rVV10", "program": "dft", "energy_above_hull_meV_per_atom": 104, "band_gap_eV": 3.99, "magnetic_order": "none"}, "notes_on_the_results": {"on_the_method": {"known_error": "In our tests on ten ionic halides to which it gave 4 to 6 eV, HSE06 was 1.1 to 2.6 eV narrower than the measured band gap."}}, "run_times": {"this_property": ["HSE06 single point with band energies (18 atoms, 12 k-points, bands at 4 k-points): 43 s on 16 vCPUs (Intel Xeon).", "r²SCAN+SOC single point with band energies (18 atoms, 12 k-points, with a search for the band edges over many further k-points): 25 s on 16 vCPUs (Intel Xeon).", "HSE06+SOC single point (18 atoms, 12 k-points): 2.2 min on 16 vCPUs (Intel Xeon).", "r²SCAN single point, 2 runs (18 atoms): 13 s (32 k-points) and 26 s (75 k-points) on 4 vCPUs (Intel Xeon).", "r²SCAN single point with band energies (18 atoms, 32 k-points, bands at 28 k-points): 14 s on 16 vCPUs (Intel Xeon).", "r²SCAN single point with band energies (18 atoms, 32 k-points, bands at 3 k-points): 11 s on 4 vCPUs (Intel Xeon).", "Together these used 61 vCPU-minutes."]}}